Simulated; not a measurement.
{"formula": "Ca2PdAu", "space_group": "Fm-3m", "property": "relaxed structure and formation energy", "method": {"name": "r²SCAN", "program": "dft", "known_error": "On alloys and other crystals with few anions or none in our tests, it missed measured formation enthalpies by 0.05 eV per atom and volumes by 1.5% on average. Its competing phases and elements may have used any of our builds. Put on one zero, their energies agreed within 0.13 meV per atom in nine of ten, but about one magnetic run in fifty ended in another state."}, "notes": ["A learned potential took the relaxation's first steps, and DFT finished it. No distortion of lower symmetry was looked for, except any that an order of spins or orbitals brings, so the crystal may be unstable against one.", "The values with spin–orbit coupling rest on a further run, with no atom moved. All the others leave it out.", "The hull is built from a list of measured and predicted phases of these elements, in the same method. Most of those were relaxed by a learned potential and then loosely by DFT, which in a few left the potential's cell as it was.", "In our tests the cohesive energies of 22 transition metals missed by 0.4 eV per atom on average, and a compound carries its elements' errors in proportion.", "The states at the Fermi level are averaged over about 0.1 eV.", "The formation energy is relative to fcc Ca, fcc Pd (ferromagnetic in r²SCAN, unlike the real metal; the moments lower that metal by about 10 meV per Pd atom) and fcc Au.", "The relaxed crystal is itself among the listed phases, one from the Materials Project."], "structure": {"cell": {"a": 7.121}, "sites": [["Ca", "8c", 0.25, 0.25, 0.25], ["Pd", "4a", 0, 0, 0], ["Au", "4b", 0.5, 0.5, 0.5]], "relaxed_in": "r²SCAN", "before_relaxation": {"source": "a calculated one from the Open Quantum Materials Database", "space_group": "Fm-3m", "cell": {"a": 7.175}, "sites": [["Ca", "8c", 0.25, 0.25, 0.25], ["Pd", "4a", 0, 0, 0], ["Au", "4b", 0.5, 0.5, 0.5]]}}, "values": {"formation_energy_eV_per_atom": -0.748, "energy_above_hull_meV_per_atom": 37, "cohesive_energy_eV_per_atom": 3.67, "band_gap_eV": 0.0, "states_at_fermi_level_per_eV_per_atom": 0.51, "unenhanced_sommerfeld_coefficient_mJ_per_K2_per_mol_of_atoms": 1.2, "density_g_per_cm3": 7.06, "volume_Å3_per_atom": 22.57, "magnetic_order": "none", "formation_energy_with_spin_orbit_eV_per_atom": -0.745, "band_gap_with_spin_orbit_eV": 0.0, "states_at_fermi_level_with_spin_orbit_per_eV_per_atom": 0.54, "dimensions_of_bonding": 3, "is_polar": false, "nearest_neighbours_Å": {"Ca–Au": 3.08, "Ca–Pd": 3.08}, "neighbours": {"Ca": "4 Au at 3.08 Å, 4 Pd at 3.08 Å and 6 Ca at 3.56 Å", "Pd": "8 Ca at 3.08 Å and 6 Au at 3.56 Å", "Au": "8 Ca at 3.08 Å and 6 Pd at 3.56 Å"}, "lowest_mixture_of_other_formulas": [{"formula": "Ca4Pd3Au", "space_group": "Pmm2", "share_of_atoms": 0.5, "formation_energy_eV_per_atom": -0.73, "structure_is_by_analogy": true}, {"formula": "Ca4PdAu3", "space_group": "Pmm2", "share_of_atoms": 0.5, "formation_energy_eV_per_atom": -0.817, "structure_is_from": "OQMD"}], "energy_above_that_mixture_meV_per_atom": 25}, "notes_on_the_results": {"notes": ["The crystal lies 37 meV per atom above another structure of this formula, one from Alexandria in space group P2_1/m. That structure has a formation energy of −0.785 eV per atom and 24.2 Å³ per atom, and is listed with 8 atoms in its primitive cell. On its own mesh of k-points, that structure's gap is zero in r²SCAN.", "No lower state came from starting with parallel spins."]}, "run_times": {"relaxation_and_ground_state": ["The learned potential PET-MAD, first guess at the structure, which DFT may not use (4 atoms): 12 s on 4 vCPUs (AMD EPYC).", "r²SCAN single point, 4 runs (4 atoms): from 5 s (7×7×7 k-mesh, light settings) to 8 s (5×5×5 k-mesh, spin-polarised) on 4 vCPUs (AMD EPYC), summing to 24 s.", "r²SCAN relaxation, 2 runs (4 atoms, 4 steps): 8 s (432 k-points) and 15 s (13×13×13 k-mesh) on 4 vCPUs (AMD EPYC).", "r²SCAN single point with band energies (4 atoms, 8×8×8 k-mesh, bands at 96 k-points): 9 s on 4 vCPUs (AMD EPYC).", "r²SCAN single point with density of states (4 atoms, 12×12×12 k-mesh): 12 s on 4 vCPUs (AMD EPYC).", "r²SCAN+SOC single point with density of states (4 atoms, 12×12×12 k-mesh): 11 s on 16 vCPUs (AMD EPYC).", "Together these used 8.3 vCPU-minutes."]}}